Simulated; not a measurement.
{"material": "amorphous Hf₀.₉B₀.₁O₁.₉₅ on GaN", "family": "amorphous insulators on GaN and silicon carbide", "design": {"channel": "GaN", "host": "Hf", "guest": "B", "share": 0.1, "nitrogen": 0}, "what": "one cell of amorphous Hf₀.₉B₀.₁O₁.₉₅", "formula": "Hf31B4O68", "method": "Quenched from the melt with the learned potential PET-MAD, which also gave the vibrations, and relaxed with its cell in r²SCAN (our DFT code). The gap with vibrations is from one snapshot, so its difference from the gap at rest is noisy. A gap is at Γ. It passes over one filled level for every 20 anions, and up to as many empty ones that are spread over fewer than ten atoms. The optical permittivity is from r²SCAN in VASP.", "check_against_measurements": {"summary": "Barriers for holes were compared with 18 photoemission values from three groups, mostly of simple oxides on GaN. A change of insulator within one group's values was 0.63 eV off, against 1.03 eV for predicting no change, but among the metal oxides alone it was hardly better than predicting no change. Barriers for electrons failed the same check (1.6 eV off, no better than no change), and oxynitrides, the interface's own dipole and the other properties are unchecked.", "properties": {"barrier for holes": {"bar": "missed, with an error in a change of 0.63 eV, where 0.5 was allowed and predicting no change gives 1.03", "least_change_taken_as_resolved": "0.65 eV"}}, "failed": {"barrier for electrons": "an error in a change of 1.63 eV, against a bar of 0.50 and 1.60 for predicting no change"}}, "known_limit": "Against 12 measured cases on GaN and SiC, ten of this method's conduction edges were within about 0.8 eV, as often high as low. MgO's was about 3 eV too low, and that of an oxide of Al and Ti 1.5 eV too high. So a change in the barrier for electrons between insulators was no better than predicting none.", "caveats": ["By our own rule, a cell is partly crystallised if its cations' strongest Bragg peak is over half a perfect crystal's. Glassy ones have 0.15 to 0.4 of it, and some lie between.", "The hybrid's gaps of these glasses can miss those of real films by about 2 eV either way. Silica's is 9.9 eV against a measured 8.9 (Afanas'ev and Stesmans, 2000), and MgO's barriers on GaN are 2.3 eV for holes and 0.1 for electrons, against a measured 1.2 and 2.8 (Supardan and colleagues, 2019)."], "quench_ps": 13.8, "partly_crystallised": false, "density_g_cm3": 8.065, "optical_permittivity_zz": 3.775, "gap_ev": {"r2scan": 4.737, "hse06": 5.854, "dielectric_dependent_pbe0": 6.762, "dielectric_dependent_pbe0_with_vibrations": 6.436}, "cations": {"B": {"anions_around": 3.0, "median_bond_angstrom": 1.385}, "Hf": {"anions_around": 6.419, "median_bond_angstrom": 2.114}}, "largest_force_left_ev_angstrom": 0.023, "structure_from_learned_potential": {"lattice_angstrom": [[11.103, 0.0, 0.0], [0.0, 11.103, 0.0], [0.0, 0.0, 11.103]], "sites_fractional": [["O", 0.3795, 0.1322, 0.1008], ["O", 0.0747, 0.4241, 0.5174], ["O", 0.6359, 0.3927, 0.1579], ["O", 0.4907, 0.5606, 0.5823], ["Hf", 0.4115, 0.7884, 0.3131], ["Hf", 0.0824, 0.9181, 0.2001], ["O", 0.7655, 0.144, 0.3744], ["Hf", 0.1795, 0.2964, 0.4055], ["O", 0.7358, 0.6125, 0.1933], ["O", 0.7239, 0.9327, 0.2093], ["Hf", 0.6102, 0.035, 0.3482], ["O", 0.0263, 0.9366, 0.3607], ["Hf", 0.1259, 0.5865, 0.1844], ["O", 0.8387, 0.1316, 0.7381], ["O", 0.1009, 0.7972, 0.5495], ["Hf", 0.6083, 0.7047, 0.5306], ["Hf", 0.8725, 0.7775, 0.5869], ["Hf", 0.4576, 0.2959, 0.1573], ["O", 0.7334, 0.5378, 0.5921], ["Hf", 0.4821, 0.1119, 0.9066], ["O", 0.3137, 0.6658, 0.4232], ["Hf", 0.5966, 0.8607, 0.0906], ["O", 0.7125, 0.7756, 0.6548], ["B", 0.9819, 0.304, 0.1897], ["O", 0.6368, 0.0341, 0.5387], ["O", 0.8262, 0.4922, 0.9536], ["O", 0.6429, 0.1396, 0.8194], ["O", 0.2668, 0.8976, 0.2984], ["O", 0.541, 0.2634, 0.9918], ["O", 0.9453, 0.6118, 0.5124], ["Hf", 0.1805, 0.7402, 0.9447], ["O", 0.5766, 0.19, 0.2555], ["O", 0.2126, 0.9138, 0.9396], ["Hf", 0.5647, 0.5701, 0.1728], ["O", 0.7602, 0.3011, 0.5705], ["O", 0.4625, 0.7867, 0.6363], ["O", 0.3469, 0.6695, 0.8701], ["O", 0.7118, 0.7594, 0.0007], ["O", 0.2924, 0.136, 0.8806], ["O", 0.0401, 0.2911, 0.2954], ["Hf", 0.1357, 0.6067, 0.4654], ["Hf", 0.6139, 0.4117, 0.6056], ["Hf", 0.4094, 0.4911, 0.4073], ["B", 0.8443, 0.9045, 0.1776], ["O", 0.9233, 0.9831, 0.1314], ["O", 0.2351, 0.5807, 0.0422], ["O", 0.4349, 0.024, 0.7469], ["Hf", 0.3274, 0.0709, 0.2746], ["O", 0.1558, 0.7648, 0.1307], ["Hf", 0.0967, 0.9949, 0.5102], ["Hf", 0.2513, 0.9835, 0.777], ["O", 0.9715, 0.3696, 0.723], ["O", 0.603, 0.3995, 0.7826], ["O", 0.5346, 0.6311, 0.3529], ["O", 0.0512, 0.6828, 0.3252], ["O", 0.986, 0.1596, 0.5395], ["O", 0.0533, 0.3309, 0.0867], ["O", 0.2039, 0.791, 0.7441], ["Hf", 0.7277, 0.3098, 0.2985], ["Hf", 0.8554, 0.6576, 0.0375], ["O", 0.1835, 0.2368, 0.6649], ["O", 0.3016, 0.3967, 0.5176], ["O", 0.0539, 0.2053, 0.9008], ["B", 0.0984, 0.7769, 0.674], ["O", 0.1404, 0.4414, 0.8667], ["O", 0.0852, 0.0092, 0.7106], ["O", 0.8939, 0.9499, 0.5548], ["O", 0.53, 0.96, 0.9706], ["Hf", 0.3549, 0.6515, 0.6939], ["Hf", 0.4577, 0.9652, 0.5776], ["O", 0.3211, 0.2636, 0.2889], ["O", 0.991, 0.7514, 0.7236], ["O", 0.9553, 0.5519, 0.1616], ["O", 0.5342, 0.8519, 0.4332], ["O", 0.0086, 0.6916, 0.9561], ["O", 0.8883, 0.7868, 0.1898], ["Hf", 0.1838, 0.4111, 0.6861], ["O", 0.2767, 0.9655, 0.585], ["O", 0.8299, 0.4494, 0.3769], ["Hf", 0.8036, 0.1082, 0.5514], ["O", 0.5631, 0.3847, 0.4279], ["Hf", 0.8904, 0.4367, 0.554], ["O", 0.31, 0.3419, 0.0377], ["O", 0.5188, 0.5141, 0.9964], ["O", 0.4412, 0.0688, 0.4224], ["O", 0.3499, 0.4647, 0.7558], ["O", 0.1953, 0.4909, 0.3236], ["Hf", 0.2012, 0.1958, 0.0267], ["Hf", 0.8683, 0.631, 0.3218], ["Hf", 0.3442, 0.4889, 0.9355], ["Hf", 0.0243, 0.1767, 0.7215], ["O", 0.1955, 0.1156, 0.4118], ["B", 0.7571, 0.1774, 0.8217], ["O", 0.488, 0.9494, 0.2287], ["O", 0.8603, 0.2939, 0.1785], ["O", 0.1639, 0.0764, 0.1593], ["O", 0.1924, 0.5936, 0.639], ["O", 0.4229, 0.4679, 0.2268], ["Hf", 0.6618, 0.3918, 0.9462], ["O", 0.766, 0.7355, 0.4285], ["Hf", 0.9763, 0.3755, 0.9177], ["O", 0.7998, 0.2685, 0.898], ["O", 0.4759, 0.7323, 0.1461]]}, "structure_after_r2scan": {"lattice_angstrom": [[10.823, 0.096, 0.17], [0.096, 11.206, 0.081], [0.17, 0.081, 11.318]], "sites_fractional": [["O", 0.3815, 0.1343, 0.0978], ["O", 0.0773, 0.4239, 0.5203], ["O", 0.6324, 0.3925, 0.1467], ["O", 0.4824, 0.5633, 0.5734], ["Hf", 0.4101, 0.792, 0.32], ["Hf", 0.0923, 0.9187, 0.2089], ["O", 0.7628, 0.1601, 0.3773], ["Hf", 0.1807, 0.2988, 0.4059], ["O", 0.744, 0.5742, 0.2116], ["O", 0.7224, 0.9281, 0.2116], ["Hf", 0.6151, 0.0435, 0.3454], ["O", 0.0243, 0.9372, 0.365], ["Hf", 0.1425, 0.5903, 0.194], ["O", 0.8375, 0.1324, 0.733], ["O", 0.0989, 0.7981, 0.5538], ["Hf", 0.6074, 0.7018, 0.5265], ["Hf", 0.8717, 0.7849, 0.5805], ["Hf", 0.4579, 0.3028, 0.1489], ["O", 0.7217, 0.5374, 0.5852], ["Hf", 0.4861, 0.1101, 0.9025], ["O", 0.3099, 0.6717, 0.4221], ["Hf", 0.5891, 0.8653, 0.0994], ["O", 0.7072, 0.7752, 0.6477], ["B", 0.9869, 0.3084, 0.1878], ["O", 0.6395, 0.0344, 0.5324], ["O", 0.831, 0.4857, 0.9614], ["O", 0.6331, 0.1571, 0.7984], ["O", 0.2653, 0.9053, 0.3045], ["O", 0.5423, 0.2613, 0.9837], ["O", 0.9421, 0.6106, 0.5206], ["Hf", 0.1757, 0.7423, 0.9482], ["O", 0.5761, 0.1942, 0.2505], ["O", 0.2178, 0.9121, 0.9378], ["Hf", 0.5694, 0.5806, 0.1614], ["O", 0.7537, 0.3041, 0.5815], ["O", 0.4584, 0.7846, 0.6325], ["O", 0.3406, 0.6646, 0.8679], ["O", 0.6797, 0.7148, 0.0435], ["O", 0.2959, 0.1327, 0.8786], ["O", 0.0516, 0.305, 0.288], ["Hf", 0.133, 0.6081, 0.4722], ["Hf", 0.5998, 0.4138, 0.6085], ["Hf", 0.4097, 0.4959, 0.3994], ["B", 0.8443, 0.89, 0.1815], ["O", 0.9289, 0.9633, 0.1342], ["O", 0.2201, 0.5753, 0.0351], ["O", 0.4398, 0.0116, 0.7477], ["Hf", 0.3312, 0.0779, 0.2742], ["O", 0.1632, 0.7652, 0.1334], ["Hf", 0.0972, 0.9964, 0.5096], ["Hf", 0.2519, 0.9826, 0.7767], ["O", 0.9741, 0.368, 0.7241], ["O", 0.6094, 0.4182, 0.7822], ["O", 0.5363, 0.6351, 0.3462], ["O", 0.0514, 0.6813, 0.3301], ["O", 0.9893, 0.1656, 0.5393], ["O", 0.0542, 0.3186, 0.079], ["O", 0.1964, 0.7899, 0.7461], ["Hf", 0.7204, 0.3233, 0.2973], ["Hf", 0.8572, 0.6425, 0.0522], ["O", 0.1916, 0.2335, 0.6642], ["O", 0.3108, 0.392, 0.516], ["O", 0.0555, 0.1989, 0.8957], ["B", 0.091, 0.7791, 0.6774], ["O", 0.1459, 0.433, 0.8622], ["O", 0.0839, 0.0101, 0.7092], ["O", 0.8944, 0.9581, 0.5564], ["O", 0.5584, 0.9664, 0.9685], ["Hf", 0.3512, 0.6521, 0.6943], ["Hf", 0.4622, 0.9635, 0.5762], ["O", 0.325, 0.2666, 0.2866], ["O", 0.9785, 0.7541, 0.7229], ["O", 0.9731, 0.5496, 0.1649], ["O", 0.5355, 0.8529, 0.4325], ["O", 0.9975, 0.7046, 0.9595], ["O", 0.8746, 0.7695, 0.1935], ["Hf", 0.1915, 0.4063, 0.6805], ["O", 0.2779, 0.9678, 0.5847], ["O", 0.8413, 0.4413, 0.3876], ["Hf", 0.802, 0.1177, 0.5497], ["O", 0.5708, 0.3911, 0.4216], ["Hf", 0.8862, 0.4362, 0.5606], ["O", 0.3072, 0.3402, 0.0354], ["O", 0.5095, 0.51, 0.9957], ["O", 0.443, 0.0702, 0.4209], ["O", 0.3565, 0.4635, 0.7505], ["O", 0.207, 0.4941, 0.3347], ["Hf", 0.2028, 0.1917, 0.0259], ["Hf", 0.8693, 0.6209, 0.3294], ["Hf", 0.336, 0.4847, 0.9286], ["Hf", 0.0252, 0.1771, 0.7201], ["O", 0.1942, 0.119, 0.4087], ["B", 0.7527, 0.185, 0.8104], ["O", 0.4886, 0.9555, 0.2301], ["O", 0.8628, 0.3013, 0.1838], ["O", 0.1647, 0.0765, 0.1615], ["O", 0.1909, 0.591, 0.6397], ["O", 0.4241, 0.4763, 0.2214], ["Hf", 0.6599, 0.3944, 0.9436], ["O", 0.7693, 0.7362, 0.4269], ["Hf", 0.9785, 0.3675, 0.9155], ["O", 0.7966, 0.2668, 0.8902], ["O", 0.4611, 0.7402, 0.1533]]}, "run_times": ["r²SCAN and HSE06 on the channel's crystal in our DFT code (4 atoms): 11 s on 16 vCPUs (Intel Xeon).", "melt, quench and vibrations of the glass with PET-MAD, 6 runs (103 atoms): 1,745 to 2,161 s each on 4 vCPUs (AMD EPYC).", "r²SCAN relaxation of the glass in our DFT code, 6 runs (103 atoms): 133 to 695 s each on 16 vCPUs (AMD EPYC, Intel Xeon).", "levels of the glass in our DFT code, once with HSE06 and twice with dielectric-dependent PBE0, 6 runs (103 atoms): 471 to 980 s each on 16 vCPUs (AMD EPYC).", "melt and quench of the insulator on the channel with PET-MAD, 10 runs (286 atoms): 1,378 to 2,727 s each on 16 vCPUs (AMD EPYC, Intel Xeon).", "r²SCAN relaxation of the stack in our DFT code, 10 runs (376 atoms): 336 to 963 s each on 16 vCPUs (AMD EPYC, Intel Xeon)."]}